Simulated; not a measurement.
{"formula": "Sn2Nb2O7", "space_group": "Fd-3m", "property": "Bader charges", "method": {"name": "r²SCAN, with Bader's analysis of the density", "program": "our DFT code", "known_error": "In our tests on over 100 crystals, our DFT code's and VASP's mean charges of an element differed by 0.01 e in the median, and by about 0.3 e at most, in perchlorates, where our DFT code's match a calculation with all the electrons."}, "notes": ["Sites are numbered by element in the order of the structure's list, and are given only where an element's atoms differ by 0.05 e or more.", "A Bader charge is not an oxidation state: in a salt it's usually smaller, and in an alloy it also counts how the atoms share the space.", "Our own script averages the atoms' charges, and gives any maximum of the density on a bond between two like atoms of a non-metal or metalloid to those atoms.", "The values leave out spin–orbit coupling."], "values": {"mean_charges_e": {"Sn": 1.54, "Nb": 2.87, "O": -1.26}, "charges_of_unlike_sites_e": {"O1": -1.34, "O2": -1.24}, "mean_basin_volumes_Å3": {"Sn": 18.4, "Nb": 9.1, "O": 13.5}}, "structure": {"origin_choice": 2, "cell": {"a": 10.618}, "sites": [["Sn", "16c", 0, 0, 0], ["Nb", "16d", 0.5, 0.5, 0.5], ["O", "8a", 0.125, 0.125, 0.125], ["O", "48f", 0.4363, 0.125, 0.125]], "relaxed_in": "r²SCAN", "starting_structure": "a calculated one from the Materials Project"}, "ground_state": {"method": "r²SCAN", "program": "our DFT code", "energy_above_hull_meV_per_atom": 144, "magnetic_order": "none"}, "notes_on_the_results": {"notes": ["The remaining notes are on the crystal's structure and ground state.", "At its size, the gap in r²SCAN is typically 20 to 40% too narrow, by our tests, and can be under half the real one."]}, "run_times": {"this_property": ["Our DFT code, r²SCAN single point with Bader charges (22 atoms, 5×5×5 k-mesh): 19 s on 4 vCPUs (AMD EPYC)."]}}